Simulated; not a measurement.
{"formula": "RbYS2", "space_group": "R-3m", "property": "point defect", "of": {"defect": "interstitial Rb"}, "method": {"name": "DD-RSH-CAM supercell at one k-point, with the atoms held where r²SCAN+rVV10 left them after a search in PBEsol, and corrected for its size", "program": "VASP 6.6.1, with our DFT code for the band gap and the permittivities, and pydefect 0.10.1 for the correction"}, "notes": ["Charges from +1 to −1 were calculated, in a supercell of 48 atoms whose images lie 11.4 Å apart. There, at one mean-value k-point, away from Γ, VASP relaxed six defect structures with PBEsol, and then, with r²SCAN+rVV10, the best at each charge that the defect held. A relaxation stops, often at its first step in the second functional, once it is predicted to gain under 4 meV more in the first or 8 meV in the second, and that gain is counted. One that runs out of steps may have up to 50 meV left. The size correction (after Kumagai and Oba) uses a static permittivity of 7.2 to 12.4 by axis.", "Only its likeliest places were calculated, so a lower one may have been missed. Only the nearest neighbours are listed, so longer bonds may be left out.", "A shallow level's depth isn't the hybrid's own, since the model takes its mass and permittivity from the study in r²SCAN.", "The remaining notes are on the crystal's structure and ground state.", "The gap in r²SCAN+rVV10 is typically 20 to 30% too narrow, by our tests."], "caution": "Some of these results are doubtful; see the notes after them.", "structure": {"cell": {"a": 4.046, "c": 22.828}, "sites": [["Rb", "3a", 0, 0, 0], ["Y", "3b", 0, 0, 0.5], ["S", "6c", 0, 0, 0.2313]], "relaxed_in": "r²SCAN+rVV10", "starting_structure": "a measured one from the Crystallography Open Database"}, "values": {"host_band_gap_eV": 4.07, "stable_charges": [1, 0], "transition_levels": [{"charges": "+1/0", "above_valence_band_eV": 4.0, "below_conduction_band_eV": 0.07, "kind": "shallow donor"}]}, "ground_state": {"method": "r²SCAN+rVV10", "program": "our DFT code", "energy_above_hull_meV_per_atom": 0, "magnetic_order": "none"}, "notes_on_the_results": {"notes": ["VASP then ran DD-RSH-CAM on two of the defect's structures and on the perfect cell, with the atoms held. Those are the states that were stable in r²SCAN or might become so, and the hybrid hasn't tested any other charge. The valence-band top is the perfect cell's highest level, moved by r²SCAN's step from its k-point to the true top, and the gap of 4.1 eV is DD-RSH-CAM's by our DFT code. DD-RSH-CAM's share of exact exchange falls from 100% at short range to 22% at long range, which is the inverse of the crystal's electronic permittivity, and is half way between at 0.4 Å.", "As the Fermi level rises through the gap, the defect's charge goes from +1 to 0. (+1/0) is shallow: no deeper state of its electron was found, and a hydrogen-like model with a calculated band mass of 0.54 free-electron masses binds it by roughly 0.069 eV. No negative state was found to be stable in the gap.", "Counting from the valence-band top, the study from r²SCAN+rVV10's energies, in HSE06's gap of 3.3 eV, has (+1/0) shallow, about 0.069 eV from the conduction-band bottom by a hydrogen-like model.", "At a charge of +1, it has 4 S at 2.96 to 3.02 Å, 3 Rb at 3.02 Å and 1 Y at 3.46 Å.", "In DD-RSH-CAM some of the charge is in a band at a charge of 0, so that state is left out.", "These further numbers aren't settled. A state at a charge of 0 isn't counted, since some of the charge is in a band. If it is counted, then by DD-RSH-CAM's own states, at +1 and 0, (+1/0) lies 0.22 eV below the conduction-band bottom. The energy of so spread an electron depends on the cell. At its one k-point, the perfect crystal's lowest empty level lies 0.30 eV above the conduction-band bottom, and the electron gains up to 0.37 eV by exchange with itself."], "on_the_method": {"known_error": "This sort of defect wasn't checked systematically, but donors' levels deeper than 0.1 eV were 0.4 eV from measured ones on average, and anion vacancies' 0.2 eV."}}, "run_times": {"this_property": ["Our DFT code, r²SCAN DFPT permittivity and Born charges with their ground state (4 atoms, 100 k-points, further k-points of its own for the field's response): 15 s on 4 vCPUs (AMD EPYC).", "Our DFT code, RPA@r²SCAN dielectric matrix at one q-point with its ground state (4 atoms, 4 k-points, 968 empty bands, 150 eV screening cutoff): 8 s on 16 vCPUs (Intel Xeon).", "Our DFT code, DD-RSH-CAM single point (4 atoms, 100 k-points): 9 s on 16 vCPUs (AMD EPYC).", "Our DFT code, r²SCAN single point, 2 runs (4 atoms): 4 s (100 k-points) and 6 s (392 k-points) on 4 vCPUs (AMD EPYC).", "Our DFT code, r²SCAN single point with band energies, 2 runs (4 atoms, 100 k-points): 4 s (bands at 8 k-points) and 6 s (bands at 68 k-points) on 4 vCPUs (AMD EPYC).", "Our DFT code, HSE06 single point (4 atoms, 100 k-points): 10 s on 16 vCPUs (AMD EPYC).", "Our DFT code, r²SCAN single point with band energies (4 atoms, 196 k-points, bands at 4 k-points): 5 s on 4 vCPUs (AMD EPYC).", "Our DFT code, r²SCAN DFPT Γ-point phonons, permittivity and Born charges with their ground state (4 atoms, 100 k-points, further k-points of its own for the field's response): 23 s on 4 vCPUs (AMD EPYC).", "pydefect, finite-size charge corrections, 7 runs: 2 to 3 s each on 4 vCPUs (AMD EPYC), summing to 15 s.", "Its runs, timed or not, include those on the perfect crystal, and the semilocal search for the defect's structures."]}}